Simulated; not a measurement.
{"material": "amorphous SiZrO₄ on GaN", "family": "amorphous insulators on GaN and silicon carbide", "design": {"channel": "GaN", "host": "Zr", "guest": "Si", "share": 0.5, "nitrogen": 0}, "what": "one cell of amorphous SiZrO₄", "formula": "Zr18O72Si18", "method": "Quenched from the melt with the learned potential PET-MAD, which also gave the vibrations, and relaxed with its cell in r²SCAN (our DFT code). The gap with vibrations is from one snapshot, so its difference from the gap at rest is noisy. A gap is at Γ. It passes over one filled level for every 20 anions, and up to as many empty ones that are spread over fewer than ten atoms. The optical permittivity is from r²SCAN in VASP.", "check_against_measurements": {"summary": "Barriers for holes were compared with 18 photoemission values from three groups, mostly of simple oxides on GaN. A change of insulator within one group's values was 0.63 eV off, against 1.03 eV for predicting no change, but among the metal oxides alone it was hardly better than predicting no change. Barriers for electrons failed the same check (1.6 eV off, no better than no change), and oxynitrides, the interface's own dipole and the other properties are unchecked.", "properties": {"barrier for holes": {"bar": "missed, with an error in a change of 0.63 eV, where 0.5 was allowed and predicting no change gives 1.03", "least_change_taken_as_resolved": "0.65 eV"}}, "failed": {"barrier for electrons": "an error in a change of 1.63 eV, against a bar of 0.50 and 1.60 for predicting no change"}}, "known_limit": "Against 12 measured cases on GaN and SiC, ten of this method's conduction edges were within about 0.8 eV, as often high as low. MgO's was about 3 eV too low, and that of an oxide of Al and Ti 1.5 eV too high. So a change in the barrier for electrons between insulators was no better than predicting none.", "caveats": ["By our own rule, a cell is partly crystallised if its cations' strongest Bragg peak is over half a perfect crystal's. Glassy ones have 0.15 to 0.4 of it, and some lie between.", "The hybrid's gaps of these glasses can miss those of real films by about 2 eV either way. Silica's is 9.9 eV against a measured 8.9 (Afanas'ev and Stesmans, 2000), and MgO's barriers on GaN are 2.3 eV for holes and 0.1 for electrons, against a measured 1.2 and 2.8 (Supardan and colleagues, 2019)."], "quench_ps": 13.8, "partly_crystallised": false, "density_g_cm3": 3.383, "optical_permittivity_zz": 2.992, "gap_ev": {"r2scan": 4.615, "hse06": 5.742, "dielectric_dependent_pbe0": 7.359, "dielectric_dependent_pbe0_with_vibrations": 7.357}, "cations": {"Si": {"anions_around": 4.0, "median_bond_angstrom": 1.627}, "Zr": {"anions_around": 5.944, "median_bond_angstrom": 2.106}}, "largest_force_left_ev_angstrom": 0.033, "structure_from_learned_potential": {"lattice_angstrom": [[11.753, 0.0, 0.0], [0.0, 11.753, 0.0], [0.0, 0.0, 11.753]], "sites_fractional": [["Si", 0.3021, 0.5363, 0.2577], ["O", 0.523, 0.4355, 0.1415], ["O", 0.4523, 0.2717, 0.3076], ["Si", 0.1782, 0.2572, 0.769], ["O", 0.2987, 0.3829, 0.9873], ["O", 0.0497, 0.0308, 0.3545], ["O", 0.3677, 0.8623, 0.1682], ["Zr", 0.6445, 0.1276, 0.5831], ["O", 0.4531, 0.2431, 0.9744], ["O", 0.7186, 0.0108, 0.9486], ["O", 0.0038, 0.8192, 0.2677], ["O", 0.967, 0.8137, 0.6235], ["O", 0.7447, 0.1454, 0.4497], ["O", 0.4006, 0.6116, 0.1939], ["Zr", 0.1739, 0.1046, 0.241], ["Si", 0.0597, 0.7356, 0.6958], ["Zr", 0.8339, 0.9279, 0.6502], ["O", 0.654, 0.9365, 0.5618], ["Si", 0.0986, 0.5873, 0.5244], ["Zr", 0.3564, 0.188, 0.4402], ["O", 0.8432, 0.3062, 0.757], ["Si", 0.7156, 0.8843, 0.8972], ["Zr", 0.5812, 0.1209, 0.0004], ["O", 0.2302, 0.557, 0.5458], ["O", 0.1261, 0.3354, 0.6684], ["O", 0.5952, 0.8633, 0.8383], ["O", 0.5945, 0.6434, 0.0835], ["Zr", 0.8099, 0.1673, 0.8483], ["O", 0.0289, 0.7244, 0.8281], ["O", 0.0139, 0.6465, 0.1011], ["O", 0.9222, 0.4987, 0.2232], ["O", 0.917, 0.0079, 0.1658], ["Si", 0.3847, 0.3324, 0.892], ["Si", 0.4438, 0.885, 0.0565], ["O", 0.4456, 0.4958, 0.5888], ["Zr", 0.6288, 0.2201, 0.3197], ["O", 0.4931, 0.6792, 0.7755], ["O", 0.2333, 0.8683, 0.425], ["O", 0.6586, 0.2153, 0.8831], ["Zr", 0.9117, 0.1259, 0.3987], ["Si", 0.9454, 0.523, 0.0864], ["O", 0.6548, 0.7525, 0.4397], ["Si", 0.5312, 0.5655, 0.1796], ["Zr", 0.2997, 0.9015, 0.5992], ["Zr", 0.0537, 0.8812, 0.4525], ["Zr", 0.0217, 0.6428, 0.2787], ["O", 0.4692, 0.4265, 0.8435], ["Si", 0.3377, 0.4784, 0.5082], ["O", 0.6595, 0.2855, 0.6345], ["O", 0.9561, 0.2946, 0.3938], ["Zr", 0.4116, 0.3067, 0.1443], ["Zr", 0.8484, 0.434, 0.3921], ["Si", 0.0598, 0.0774, 0.6496], ["O", 0.9836, 0.8525, 0.036], ["Zr", 0.5321, 0.5249, 0.7289], ["O", 0.5303, 0.1625, 0.4634], ["O", 0.3968, 0.8824, 0.7372], ["O", 0.8266, 0.4167, 0.5565], ["O", 0.1843, 0.7815, 0.6621], ["O", 0.0384, 0.1975, 0.1566], ["O", 0.4501, 0.0128, 0.0079], ["O", 0.295, 0.3454, 0.5092], ["O", 0.0434, 0.4839, 0.4485], ["O", 0.0409, 0.6068, 0.6459], ["O", 0.4146, 0.7999, 0.9514], ["O", 0.1182, 0.2632, 0.8928], ["O", 0.5761, 0.8658, 0.102], ["O", 0.8946, 0.9685, 0.4913], ["O", 0.8236, 0.6152, 0.3779], ["O", 0.2768, 0.414, 0.1999], ["Zr", 0.149, 0.3134, 0.0481], ["O", 0.8191, 0.8453, 0.8137], ["O", 0.952, 0.0372, 0.7253], ["O", 0.5494, 0.9335, 0.3498], ["O", 0.2626, 0.203, 0.1306], ["O", 0.3424, 0.0626, 0.5526], ["O", 0.0129, 0.1686, 0.5539], ["O", 0.4445, 0.8366, 0.5009], ["O", 0.7355, 0.753, 0.2231], ["O", 0.8233, 0.1774, 0.2442], ["O", 0.1238, 0.977, 0.5804], ["O", 0.7467, 0.7873, 0.9989], ["O", 0.6072, 0.5875, 0.2952], ["O", 0.3146, 0.2773, 0.7866], ["O", 0.364, 0.5165, 0.3798], ["O", 0.7047, 0.3644, 0.343], ["Si", 0.5794, 0.8662, 0.4672], ["Si", 0.6616, 0.7602, 0.107], ["O", 0.8536, 0.5682, 0.9955], ["O", 0.1829, 0.6044, 0.2673], ["O", 0.1844, 0.2135, 0.3859], ["O", 0.3324, 0.0629, 0.3117], ["Si", 0.4692, 0.8055, 0.8234], ["O", 0.0665, 0.6989, 0.4452], ["Si", 0.706, 0.6754, 0.3371], ["Si", 0.7601, 0.3763, 0.6709], ["Zr", 0.9212, 0.7259, 0.9527], ["Si", 0.9077, 0.1442, 0.1373], ["O", 0.1608, 0.1268, 0.7271], ["O", 0.6951, 0.4869, 0.7224], ["O", 0.1394, 0.9623, 0.1565], ["O", 0.5853, 0.1869, 0.1548], ["Si", 0.0134, 0.9089, 0.1565], ["O", 0.742, 0.0641, 0.7151], ["O", 0.8705, 0.1767, 0.0105], ["Zr", 0.3776, 0.9019, 0.3307], ["Zr", 0.102, 0.3152, 0.4995], ["O", 0.0264, 0.4247, 0.043]]}, "structure_after_r2scan": {"lattice_angstrom": [[11.404, 0.028, -0.149], [0.028, 12.053, 0.343], [-0.149, 0.343, 11.796]], "sites_fractional": [["Si", 0.3037, 0.5414, 0.2594], ["O", 0.5268, 0.4458, 0.1453], ["O", 0.4564, 0.2758, 0.3079], ["Si", 0.1712, 0.2541, 0.7684], ["O", 0.2853, 0.3859, 0.9817], ["O", 0.0458, 0.0313, 0.3522], ["O", 0.3654, 0.8661, 0.1675], ["Zr", 0.6366, 0.1242, 0.585], ["O", 0.449, 0.251, 0.9844], ["O", 0.716, 0.0096, 0.9461], ["O", 0.007, 0.8224, 0.2656], ["O", 0.9648, 0.8081, 0.6214], ["O", 0.7516, 0.1521, 0.4637], ["O", 0.4034, 0.6182, 0.1958], ["Zr", 0.1712, 0.1097, 0.2436], ["Si", 0.065, 0.7297, 0.6921], ["Zr", 0.8356, 0.9258, 0.6507], ["O", 0.6619, 0.9313, 0.5594], ["Si", 0.0955, 0.5842, 0.5266], ["Zr", 0.3607, 0.1875, 0.4374], ["O", 0.8335, 0.2909, 0.7456], ["Si", 0.7204, 0.8863, 0.9024], ["Zr", 0.5739, 0.1214, 0.0022], ["O", 0.2303, 0.5463, 0.5464], ["O", 0.1203, 0.3323, 0.6626], ["O", 0.5992, 0.8554, 0.8432], ["O", 0.6045, 0.65, 0.091], ["Zr", 0.7987, 0.1591, 0.8467], ["O", 0.0437, 0.7245, 0.826], ["O", 0.0175, 0.6513, 0.1041], ["O", 0.9127, 0.5094, 0.221], ["O", 0.9134, 0.003, 0.1479], ["Si", 0.3772, 0.3361, 0.8946], ["Si", 0.4413, 0.8851, 0.0549], ["O", 0.4496, 0.4935, 0.5933], ["Zr", 0.6359, 0.2121, 0.3143], ["O", 0.4918, 0.6786, 0.7845], ["O", 0.2335, 0.8767, 0.4239], ["O", 0.6403, 0.2041, 0.8678], ["Zr", 0.9153, 0.1291, 0.4066], ["Si", 0.9445, 0.5336, 0.0866], ["O", 0.6603, 0.748, 0.447], ["Si", 0.5368, 0.5703, 0.1846], ["Zr", 0.3063, 0.9037, 0.5976], ["Zr", 0.0554, 0.8793, 0.4556], ["Zr", 0.0153, 0.6486, 0.2821], ["O", 0.4629, 0.4303, 0.8463], ["Si", 0.341, 0.4731, 0.5091], ["O", 0.6388, 0.2798, 0.625], ["O", 0.9561, 0.2993, 0.3887], ["Zr", 0.4095, 0.3214, 0.147], ["Zr", 0.8436, 0.4335, 0.3854], ["Si", 0.0668, 0.0737, 0.6501], ["O", 0.005, 0.8563, 0.0325], ["Zr", 0.5309, 0.5295, 0.7339], ["O", 0.5351, 0.1365, 0.4453], ["O", 0.3946, 0.8792, 0.7421], ["O", 0.8102, 0.4093, 0.5467], ["O", 0.1888, 0.7761, 0.6465], ["O", 0.0281, 0.1948, 0.1492], ["O", 0.4448, 0.0112, 0.0004], ["O", 0.3005, 0.3421, 0.5075], ["O", 0.0368, 0.4859, 0.4522], ["O", 0.0437, 0.604, 0.649], ["O", 0.413, 0.7989, 0.9568], ["O", 0.1016, 0.2607, 0.8862], ["O", 0.5781, 0.867, 0.1018], ["O", 0.8989, 0.9712, 0.4943], ["O", 0.8338, 0.6155, 0.3836], ["O", 0.2813, 0.4265, 0.1991], ["Zr", 0.1338, 0.3124, 0.0388], ["O", 0.827, 0.8498, 0.8219], ["O", 0.9563, 0.0299, 0.7216], ["O", 0.5566, 0.9254, 0.3434], ["O", 0.2558, 0.2186, 0.1369], ["O", 0.3531, 0.0654, 0.5586], ["O", 0.0207, 0.1676, 0.5522], ["O", 0.4493, 0.8401, 0.5025], ["O", 0.7407, 0.7582, 0.2333], ["O", 0.8204, 0.1604, 0.2486], ["O", 0.1296, 0.977, 0.5832], ["O", 0.7593, 0.796, 0.0107], ["O", 0.6135, 0.5883, 0.3034], ["O", 0.31, 0.2778, 0.7922], ["O", 0.3701, 0.5151, 0.382], ["O", 0.7067, 0.3571, 0.326], ["Si", 0.5872, 0.863, 0.4666], ["Si", 0.6688, 0.7654, 0.1134], ["O", 0.8574, 0.5839, 0.987], ["O", 0.1808, 0.605, 0.2745], ["O", 0.1843, 0.2131, 0.3853], ["O", 0.336, 0.0664, 0.3126], ["Si", 0.4697, 0.8001, 0.8307], ["O", 0.0668, 0.6984, 0.4464], ["Si", 0.7111, 0.6768, 0.3457], ["Si", 0.7452, 0.3651, 0.6608], ["Zr", 0.9353, 0.7364, 0.9505], ["Si", 0.8968, 0.1371, 0.1353], ["O", 0.1641, 0.1263, 0.7314], ["O", 0.6904, 0.4726, 0.7183], ["O", 0.1449, 0.9726, 0.1622], ["O", 0.5844, 0.1796, 0.1552], ["Si", 0.0195, 0.9118, 0.1524], ["O", 0.7377, 0.0556, 0.7152], ["O", 0.8431, 0.1807, 0.0139], ["Zr", 0.3793, 0.9068, 0.3263], ["Zr", 0.1046, 0.3173, 0.4953], ["O", 0.023, 0.4332, 0.0494]]}, "run_times": ["r²SCAN and HSE06 on the channel's crystal in our DFT code (4 atoms): 11 s on 16 vCPUs (Intel Xeon).", "melt, quench and vibrations of the glass with PET-MAD, 6 runs (108 atoms): 3,154 to 3,234 s each on 4 vCPUs (AMD EPYC).", "r²SCAN relaxation of the glass in our DFT code, 6 runs (108 atoms): 109 to 678 s each on 16 vCPUs (AMD EPYC, Intel Xeon).", "levels of the glass in our DFT code, once with HSE06 and twice with dielectric-dependent PBE0, 6 runs (108 atoms): 219 to 726 s each on 16 vCPUs (AMD EPYC, Intel Xeon).", "melt and quench of the insulator on the channel with PET-MAD, 10 runs (291 atoms): 801 to 1,720 s each on 16 vCPUs (AMD EPYC, Intel Xeon).", "r²SCAN relaxation of the stack in our DFT code, 10 runs (381 atoms): 300 to 501 s each on 16 vCPUs (AMD EPYC, Intel Xeon)."]}